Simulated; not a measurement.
{"formula": "TlLuTe2", "space_group": "R-3m", "property": "point defect", "of": {"defect": "Fe on Lu's site"}, "method": {"name": "HSE06 supercell at one k-point, with the atoms held where r²SCAN+rVV10 left them after a search in PBEsol, and corrected for its size", "program": "VASP 6.6.1, with our DFT code for the band gap and the permittivities, and pydefect 0.10.1 for the correction", "known_error": "Twelve levels of V to Ni in five semiconductors, none an oxide or halide, lay 0.2 eV too near the valence band on average and up to 0.75."}, "notes": ["Charges from +3 to −3 were calculated, in a supercell of 48 atoms whose images lie 12.1 Å apart. There, at one mean-value k-point, away from Γ, VASP relaxed 37 defect structures with PBEsol, and then, with r²SCAN+rVV10, the best at each charge that the defect held. A relaxation stops, often at its first step in the second functional, once it is predicted to gain under 4 meV more in the first or 8 meV in the second, and that gain is counted. One that runs out of steps may have up to 50 meV left. The size correction (after Kumagai and Oba) uses a static permittivity of 19 to 23 by axis.", "Where Fe has a partly filled d or f shell, its levels are less sure, since its structures and spins come from semilocal functionals, and a hybrid too can misplace such a shell.", "Only the nearest neighbours are listed, so longer bonds may be left out.", "The remaining notes are on the crystal's structure and ground state.", "Without spin–orbit coupling, a narrow gap in r²SCAN+rVV10 of a compound of Sb, Te, Hg or Tl can be too wide as well as too narrow.", "With spin–orbit coupling a gap in r²SCAN+rVV10 is usually too narrow, so it needn't be nearer the real one than the gap without."], "caution": "Some of these results are doubtful; see the notes after them.", "structure": {"cell": {"a": 4.336, "c": 24.289}, "sites": [["Tl", "3a", 0, 0, 0], ["Lu", "3b", 0, 0, 0.5], ["Te", "6c", 0, 0, 0.2369]], "relaxed_in": "r²SCAN+rVV10", "starting_structure": "a calculated one from the Materials Project"}, "values": {"host_band_gap_eV": 0.96, "stable_charges": [0, -1], "further_charges_may_be_stable": true, "transition_levels": [{"charges": "0/-1", "above_valence_band_eV": null, "below_conduction_band_eV": null}]}, "ground_state": {"method": "r²SCAN+rVV10", "program": "our DFT code", "energy_above_hull_meV_per_atom": 0, "magnetic_order": "none"}, "notes_on_the_results": {"notes": ["VASP then ran HSE06 on four of the defect's structures and on the perfect cell, with the atoms held. Those are the states that were stable in r²SCAN or might become so, with any other spin that lay lowest in PBEsol but that neither of the two could hold, and the hybrid hasn't tested any other charge. The valence-band top is the perfect cell's highest level, moved by r²SCAN's step from its k-point to the true top, and the gap of 1.0 eV is HSE06's by our DFT code. These values leave out spin–orbit coupling, which narrows the ground state's gap by 0.14 eV.", "As the Fermi level rises through the gap, the defect's charge goes from 0 to −1. (0/−1) isn't settled: at a charge of 0, a further hole may well be held like the one before it, but this method can't show by how much. It isn't known whether the defect can turn positive.", "Counting from the valence-band top, the study from r²SCAN+rVV10's energies, in the same gap, has (0/−1) not settled; (−1/−2) at 0.62 eV.", "At a charge of −1, with four unpaired electrons and 95% of the atoms' spin on one Fe, it has 6 Te at 2.90 to 2.93 Å, where Lu had 6 Te at 3.03 Å.", "In HSE06 some of the charge is in a band at a charge of −3, so that state is left out.", "These further numbers aren't settled. By HSE06's own states, at 0, −1, −2 and −3, (0/−1) lies 0.68 eV inside the valence band."]}, "run_times": {"this_property": ["Our DFT code, r²SCAN single point, 2 runs (4 atoms): 6 s (81 k-points) and 7 s (338 k-points) on 4 vCPUs.", "Our DFT code, r²SCAN single point with band energies, 2 runs (4 atoms, 196 k-points): 7 s (bands at 14 k-points) and 10 s (bands at 99 k-points) on 4 vCPUs.", "Our DFT code, HSE06 single point with band energies (4 atoms, 108 k-points, bands at 3 k-points): 43 s on 16 vCPUs (Intel Xeon).", "Our DFT code, r²SCAN single point with band energies (4 atoms, 196 k-points, bands at 4 k-points): 11 s on 4 vCPUs (Intel Xeon).", "Our DFT code, r²SCAN DFPT Γ-point phonons, permittivity and Born charges with their ground state (4 atoms, 108 k-points, 256-point k-mesh for the density and further k-points of its own for the field's response): 3.2 min on 4 vCPUs (Intel Xeon).", "pydefect, finite-size charge corrections, 44 runs: 1 to 4 s each on 4 vCPUs, summing to 1.7 min.", "Its runs, timed or not, include those on the perfect crystal, and the semilocal search for the defect's structures."]}}